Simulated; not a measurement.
{"formula": "K4PaNp3S8", "space_group": "R-3m", "property": "plasma frequency and Fermi velocity", "method": {"name": "r²SCAN+rVV10", "program": "The DFT code and BoltzTraP2 26.3.1", "known_error": "In our tests on 28 metals, its plasma frequencies missed the measured ones by 13% in the median and were mostly too high, most of all in the magnets Fe and FeSn, at 1.7 and 2.6 times the measured."}, "notes": ["BoltzTraP2 interpolated the bands from 146 irreducible k-points. The sums over the Fermi surface are at 300 K, without spin–orbit coupling. The plasma frequency is Drude's, unscreened. All electrons are taken to have one mean free path λ, which isn't calculated. Correlations that make electrons heavier are left out.", "In reality an actinide's 5f bands are much changed by spin–orbit coupling and by correlation, which are left out, so these figures are only a rough guide wherever those bands reach the Fermi level.", "These are the figures of the magnetic order that is given, and can change much with that order.", "The remaining notes are on the crystal's structure and ground state.", "Few compounds of Pa have been made, so a missing competing phase is likelier than usual.", "A partly filled 5f shell has several states in r²SCAN, and a calculation can end in one that is up to 0.1 eV per atom above the lowest, with another gap and another ranking of the magnetic orders.", "The ground state's moments on protactinium and neptunium are the spins alone, without the orbital moments that spin–orbit coupling brings. The real moments on protactinium and neptunium, and their order, may be quite different, or they may vanish.", "r²SCAN+rVV10 can give a metal moments that are too large, or that the real one lacks, and can choose the wrong order."], "caution": "The crystal's structure or ground state is in some doubt; see the notes after the results.", "structure": {"cell": {"a": 8.185, "c": 21.942}, "sites": [["K", "3a", 0, 0, 0], ["K", "9e", 0.5, 0, 0], ["Pa", "3b", 0, 0, 0.5], ["Np", "9d", 0.5, 0, 0.5], ["S", "6c", 0, 0, 0.2369], ["S", "18h", 0.1634, 0.8366, 0.5698]], "relaxed_in": "r²SCAN+rVV10", "starting_structure": "a calculated one from the Alexandria database"}, "values": {"plasma_frequency_eV": 0.86, "rms_fermi_velocity_1e5_m_per_s": 1.73, "resistivity_times_mean_free_path_1e-16_ohm_m2": 123, "lowest_plasma_frequency_eV": 0.84, "highest_plasma_frequency_eV": 0.9, "resistivity_times_mean_free_path_along_best_axis_1e-16_ohm_m2": 116, "resistivity_times_mean_free_path_along_worst_axis_1e-16_ohm_m2": 126, "spin_polarisation_of_current_percent": 100}, "ground_state": {"method": "r²SCAN+rVV10", "program": "dft", "energy_above_hull_meV_per_atom": 17, "magnetic_order": "ferromagnetic", "kind_of_order_is_decided_in_this_method": false}, "notes_on_the_results": {"notes": ["The plasma frequency is 0.84 eV in the ab plane and 0.90 along c, with a root mean square of 0.86.", "The resistivity times λ is 126 × 10⁻¹⁶ Ω m² in the ab plane and 116 along c, with a harmonic mean of 123.", "The mean plasma frequency is 0.86 eV for the majority spin and 0.00 eV for the minority spin, which add in squares. In these sums the two spins have 0.25 and 0.00 states per eV and atom. With one relaxation time, the current's spin polarisation is 100%, in favour of the majority spin.", "The remaining notes are on the crystal's structure and ground state.", "The magnetic order is undecided, since the lowest states are too close to rank with confidence.", "The ground state's Fermi level lies about 0.3 eV above a gap of about 0.5 eV, with 2 electrons between them for every 16 atoms. r²SCAN puts the filled 5f levels of protactinium and neptunium too high and the empty ones too low, which can close a gap, and then makes its magnetic order unreliable.", "Spin–orbit coupling takes the ground state's density of states at the Fermi level from 0.28 to 0.45 per eV per atom."]}, "run_times": {"this_property": ["r²SCAN+rVV10 single point with band energies, 5 runs (16 atoms, 8×8×8 k-mesh, spin-polarised): from 1.9 min to 6.1 min (both of those: bands at 320 k-points) on 16 vCPUs, summing to 19 min.", "BoltzTraP2, band interpolation and Boltzmann transport, 3 runs (16 atoms, 9 bands): from 2 s (32 irreducible k-points) to 3 s (146 irreducible k-points) on 4 vCPUs (Intel Xeon), summing to 7 s.", "Together these used 5.1 vCPU-hours."]}}